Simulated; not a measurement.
{"subject": "Ge with In on 0.781% of the Ge sites (3.4×10²⁰ cm⁻³)", "series": ["Dopants on 0.781% of the Ge sites of Ge (3.4×10²⁰ cm⁻³)", "In in Ge"], "host": {"name": "Ge", "space_group": "Fd-3m", "conventional_vectors_ang": {"a": [5.676, 0.0, 0.0], "b": [0.0, 5.676, 0.0], "c": [0.0, 0.0, 5.676]}, "about": "Its lattice was relaxed beforehand in our DFT code, with r²SCAN. Its conduction edge is taken at L, whose valleys hold nearly all of its electrons, though at this lattice most of these methods put the valley at Γ a little lower.", "conduction_edge_at": "L", "valence_edge_at": "Γ"}, "cell": {"about": "One neutral dopant in a periodic cell with the undoped lattice, so the dopants form an ordered array, all of them substitutional, with no pairs, clusters or compensating defects. It doesn't show whether so much can be dissolved, or how much of it would be active in a real sample. In particular, one neutral dopant can't form a negative DX centre by taking another's electron.", "formula": "Ge127In", "nearest_dopants_apart_ang": 16.1, "vectors_ang": [[0.0, 11.353, 11.353], [11.353, 0.0, 11.353], [11.353, 11.353, 0.0]]}, "structure": {"method": "r²SCAN in VASP 6.6.1 (our patched build), on a k-mesh of 3×3×3, through Γ, with our own optimiser. PBEsol first relaxed 6 starts with no symmetry in a cell of 64 atoms: the dopant on its site, with its neighbours moved out or in, with a bond broken in either of two ways, and shaken. r²SCAN then relaxed the lowest few there, each with the symmetry that it nearly had, and the best once more with no symmetry and a bond stretched. The lowest, and up to three others that might be lower at this concentration, were then relaxed in this cell. A form with less symmetry is taken only if it's lower by about 0.03 eV. In r²SCAN, a dopant whose valence differs from the replaced atom's began with a moment, and unless one is given lost it, or was lower without it. A hybrid's own relaxation, which wasn't run, might trap a carrier that this leaves free.", "site": "Ge site, beside 4 Ge", "point_group": "-43m", "keeps_the_site's_symmetry": true, "dopant's_move_ang": 0.0, "bonds_ang": ["Ge 2.555", "Ge 2.555", "Ge 2.555", "Ge 2.555"], "the_replaced_atom's_bonds_ang": ["Ge 2.458", "Ge 2.458", "Ge 2.458", "Ge 2.458"], "atoms_near_the_dopant_ang": ["In 0.000 0.000 0.000", "Ge -1.475 1.475 1.475", "Ge 1.475 1.475 -1.476", "Ge 1.475 -1.476 1.475", "Ge -1.475 -1.476 -1.476", "Ge 2.854 2.854 -0.019", "Ge -2.854 -2.854 -0.019", "Ge 2.854 -0.019 2.854", "Ge 0.019 -2.854 2.854", "Ge -2.854 -0.019 -2.854", "Ge 0.019 2.854 -2.854", "Ge -0.019 2.854 2.854", "Ge -2.854 0.019 2.854", "Ge -2.854 2.854 0.019", "Ge -0.019 -2.854 -2.854", "Ge 2.854 0.019 -2.854", "Ge 2.854 -2.854 0.019"]}, "lattice_strain": {"method": "r²SCAN in VASP 6.6.1 (our patched build): the doped cell's stress, less the undoped cell's and corrected for the plane waves' cutoff and the forces left on its atoms, over the host's stiffness. This is the strain that would free the cell, to first order, averaged over the dopant's orientations. It includes the free carriers' own effect. The bands below are at the undoped lattice, and the gap's further change is the undoped host's under this strain, in r²SCAN.", "known_error": "Against measured lattices, for 17 dopants in Si, Ge, diamond, GaAs, GaSb and two oxides, the median error in the strain over the dopants' density was 0.25 Å³, or 9%, with every sign right, which passed our check. In those oxides, Nb's in SrTiO₃ was 1% too large, and Sn's in In₂O₃ 37% too small. It has no layered host.", "mean_linear_strain_percent": 0.127, "linear_strain_over_the_dopants'_density_ang3": 3.71, "gap's_further_change_eV": -0.013}, "bands": {"method": "Each method is a self-consistent run in VASP 6.6.1 (our patched build) on the structure above, with a Gaussian smearing of 0.08 eV and no spin–orbit coupling. Our own script unfolds its orbitals by projecting them on the host's Bloch states. A doped cell's band edge is where most of the weight of the host's edge state has gone, so the dopant's own states may lie in the gap beyond it. Where the dopant splits degenerate states, an edge or valley is the mean of those that fold onto one k-point of the cell. Changes are from the same cell with no dopant, and an edge's own shift is against the mean potential at the cores of the host's atoms beyond the dopant's neighbours. A share on an atom is that of the weight within all the atoms' spheres. Carriers count as free where over half of their orbital (or 35%, if that gives a whole number of them) lies on the host's few states nearest the edge, or nearly all on its nearest dozen, and the edge itself holds some. Two filled orbitals that share one such state evenly count as one. The plane waves reach 330 eV, with the PAW files Ge_GW and In_d_GW. The undoped host's Fermi surface for that many carriers comes from fine k-meshes of its primitive cell, in the same method, at 0 K, and gives the rigid bands' values. The unfolded band's shift and slope at 4 pairs of k-points then give the values with the dopant, and those with the same carriers in a uniform background in its place. Those points lie away from the array's Bragg planes, on HSE06's surface for the nearest of 0.5, 1, 2 or 3 carriers in the cell. An ordered array also slows an orbital just by mixing in the host's states that it folds nearby, as a random alloy wouldn't. So the slope is divided by that which the same mixture of up to 14 of the nearest would have in the rigid bands. The Fermi level and the edges keep the array's repulsion between those states, except among nearly level ones, whose mean is taken. The optical mass is ne²/ε₀ωp², with ωp unscreened, so a measured plasma edge lies lower by about √ε∞. It has no enhancement by phonons. None of these functionals has the carriers' dynamical screening, which narrows a real doped crystal's gap, and only the hybrid has part of their exchange. The absorption edge is the lowest vertical transition that the carriers don't block, whether or not it's allowed, with no excitons or band tails. The band that holds no carriers is taken to shift as its edge does. The array folds host states near the valence edge onto each other, and the dopant's self-consistent potential mixes them. The scattering potential is the root-mean-square matrix element between those that first become nearly level, about 0.28 eV from the edge and 0.48 Å⁻¹ apart, times the cell's volume. Where a second band is nearly level at the same wavevector, the mean includes the element with it too, which may be zero by symmetry. In the Born approximation the rate of scattering between them goes as its square. It isn't a mobility, and says nothing of scattering between other states. It's left out where the dopant mixes them strongly with further levels.", "known_error": "The masses missed our check against measured plasma energies: for 10 pairs of host and dopant, HSE06's median error was 32%, and the meta-GGAs' 19 to 34%. In HSE06, Mo in In₂O₃ got no mass, and counts as a miss. P in Ge was within 1%, Sn in In₂O₃ about 10% too light, C in GaAs 45% too heavy, and Nb in SrTiO₃ 65% too light. Two labs' masses for Al in ZnO themselves differ by a factor of 1.8. The rise of the absorption edge, or of the Fermi level over the valence edge, missed our check: for 10 donors in oxides and GaN, HSE06's was always above the measured one, by a median of 0.24 eV, or 82%, and the meta-GGAs' by 0.23 to 0.29 eV. It had the right order in 39 of the 41 pairs of one lab's samples that differ by over 0.05 eV. The gap's narrowing by carriers missed our check: for Si in β-Ga₂O₃ and Zn in GaAs, HSE06 gave only about 12% of that inferred from measurements, and the meta-GGAs about 5%. In our tests on F in ZnO and Al in Si, a cutoff of 620 eV with finer grids moved the meta-GGAs' change of gap, Fermi level and mass by at most 1%. For Al in 54 atoms of Si, a finer k-mesh moved HSE06's by 3%, 1% and under 1%. The array's shape matters. For 147 dopants in two shapes of cell, scaled to one concentration, r²SCAN's change of gap differed by a median of 0.012 eV (28% of it), and for one in ten by over 0.04 eV, or more than its own size. Between two shapes of cell, for 120 donors and acceptors in r²SCAN, the dopant's effect on the Fermi level differed by a median of 0.006 eV (2% of its depth), and for one in ten by over 0.04 eV (9%). Its effect on the mass differed by under 4% of the mass for nine in ten.", "r²SCAN, a meta-GGA": {"k_mesh": "5×5×5, through Γ", "spin": "It was run without spin.", "outcome": "Each dopant gives 1 free hole to the host's valence band, or 3.4×10²⁰ cm⁻³.", "undoped_gap_eV": 0.448, "gap_change_eV": -0.052, "conduction_edge": {"shift_eV": 0.027, "weight_kept_percent": 97, "on_the_dopant_percent": 0.3, "split_between": [{"shift_eV": 0.015, "weight_percent": 74}, {"shift_eV": 0.086, "weight_percent": 19}]}, "valence_edge": {"shift_eV": 0.078, "weight_kept_percent": 94, "on_the_dopant_percent": 2.6}, "next_valleys": [{"band": "conduction", "at": "Γ", "from_the_edge_when_undoped_eV": -0.062, "change_eV": 0.003}, {"band": "conduction", "at": "0.81 of the way from Γ to X", "from_the_edge_when_undoped_eV": 0.346, "change_eV": -0.003}], "free_holes": {"with_the_dopant": {"fermi_level_below_the_valence_edge_eV": 0.208, "fermi_level_below_the_conduction_edge_eV": 0.605, "optical_mass_in_electron_masses": 0.267, "unscreened_plasma_energy_eV": 1.33}, "undoped_in_a_uniform_background": {"gap_change_eV": 0.004, "fermi_level_below_the_valence_edge_eV": 0.214, "absorption_edge's_rise_eV": 0.396, "optical_mass_in_electron_masses": 0.261, "unscreened_plasma_energy_eV": 1.34}, "undoped_with_rigid_bands": {"fermi_level_below_the_valence_edge_eV": 0.214, "absorption_edge's_rise_eV": 0.398, "optical_mass_in_electron_masses": 0.26, "unscreened_plasma_energy_eV": 1.35, "states_at_the_fermi_level_per_eV_cm3": 2.6e+21}, "rigid_bands'_change_with_spin_orbit_coupling": {"fermi_level's_depth_eV": 0.088, "optical_mass_percent": 20}}, "band_at_the_fermi_surface": {"slope_over_the_undoped_band's": 0.98, "at_each_pair_of_k_points": [0.98, 0.98, 0.97, 0.97], "with_only_the_seven_nearest_put_down_to_the_array": 0.97, "with_the_array's_own_slowing": 0.93, "weight_kept_percent": 90, "on_the_dopant_percent": 3.1, "mostly_in_its_shell": "p", "on_the_replaced_atom_when_undoped_percent": 0.8}, "scattering_potential_for_holes_eV_ang3": 81.0, "notes": ["It's given no absorption edge with the dopant, since the conduction band wasn't followed at that transition's k-point.", "In this method the undoped conduction band has another state 0.06 eV further into the gap than the edge that is followed, and so a narrower gap than is given."]}, "TASK, a meta-GGA made for band gaps": {"k_mesh": "5×5×5, through Γ", "spin": "It was run without spin.", "outcome": "Each dopant gives 1 free hole to the host's valence band, or 3.4×10²⁰ cm⁻³.", "undoped_gap_eV": 0.785, "gap_change_eV": -0.059, "conduction_edge": {"shift_eV": 0.028, "weight_kept_percent": 97, "on_the_dopant_percent": 0.2, "split_between": [{"shift_eV": 0.016, "weight_percent": 74}, {"shift_eV": 0.085, "weight_percent": 20}]}, "valence_edge": {"shift_eV": 0.087, "weight_kept_percent": 94, "on_the_dopant_percent": 2.5}, "next_valleys": [{"band": "conduction", "at": "Γ", "from_the_edge_when_undoped_eV": -0.077, "change_eV": 0.002}, {"band": "conduction", "at": "0.81 of the way from Γ to X", "from_the_edge_when_undoped_eV": 0.439, "change_eV": -0.004}], "free_holes": {"with_the_dopant": {"fermi_level_below_the_valence_edge_eV": 0.228, "fermi_level_below_the_conduction_edge_eV": 0.954, "optical_mass_in_electron_masses": 0.25, "unscreened_plasma_energy_eV": 1.37}, "undoped_in_a_uniform_background": {"gap_change_eV": 0.004, "fermi_level_below_the_valence_edge_eV": 0.235, "absorption_edge's_rise_eV": 0.423, "optical_mass_in_electron_masses": 0.244, "unscreened_plasma_energy_eV": 1.39}, "undoped_with_rigid_bands": {"fermi_level_below_the_valence_edge_eV": 0.235, "absorption_edge's_rise_eV": 0.424, "optical_mass_in_electron_masses": 0.243, "unscreened_plasma_energy_eV": 1.39, "states_at_the_fermi_level_per_eV_cm3": 2.3e+21}}, "band_at_the_fermi_surface": {"slope_over_the_undoped_band's": 0.97, "at_each_pair_of_k_points": [0.97, 0.97, 0.97, 0.97], "with_only_the_seven_nearest_put_down_to_the_array": 0.97, "with_the_array's_own_slowing": 0.93, "weight_kept_percent": 90, "on_the_dopant_percent": 3.1, "mostly_in_its_shell": "p", "on_the_replaced_atom_when_undoped_percent": 0.8}, "scattering_potential_for_holes_eV_ang3": 82.0, "notes": ["It's given no absorption edge with the dopant, since the conduction band wasn't followed at that transition's k-point.", "In this method the undoped conduction band has another state 0.08 eV further into the gap than the edge that is followed, and so a narrower gap than is given."]}, "LAK, a meta-GGA made for gaps and bonding": {"k_mesh": "5×5×5, through Γ", "spin": "It was run without spin.", "outcome": "Each dopant gives 1 free hole to the host's valence band, or 3.4×10²⁰ cm⁻³.", "undoped_gap_eV": 0.754, "gap_change_eV": -0.062, "conduction_edge": {"shift_eV": 0.026, "weight_kept_percent": 97, "on_the_dopant_percent": 0.2, "split_between": [{"shift_eV": 0.016, "weight_percent": 85}, {"shift_eV": 0.105, "weight_percent": 12}]}, "valence_edge": {"shift_eV": 0.088, "weight_kept_percent": 93, "on_the_dopant_percent": 2.9}, "next_valleys": [{"band": "conduction", "at": "Γ", "from_the_edge_when_undoped_eV": 0.032, "change_eV": -0.003}, {"band": "conduction", "at": "0.81 of the way from Γ to X", "from_the_edge_when_undoped_eV": 0.3, "change_eV": -0.001}], "free_holes": {"with_the_dopant": {"fermi_level_below_the_valence_edge_eV": 0.201, "fermi_level_below_the_conduction_edge_eV": 0.893, "optical_mass_in_electron_masses": 0.282, "unscreened_plasma_energy_eV": 1.29}, "undoped_in_a_uniform_background": {"gap_change_eV": 0.002, "fermi_level_below_the_valence_edge_eV": 0.208, "absorption_edge's_rise_eV": 0.371, "optical_mass_in_electron_masses": 0.273, "unscreened_plasma_energy_eV": 1.31}, "undoped_with_rigid_bands": {"fermi_level_below_the_valence_edge_eV": 0.209, "absorption_edge's_rise_eV": 0.375, "optical_mass_in_electron_masses": 0.272, "unscreened_plasma_energy_eV": 1.32, "states_at_the_fermi_level_per_eV_cm3": 2.6e+21}}, "band_at_the_fermi_surface": {"slope_over_the_undoped_band's": 0.97, "at_each_pair_of_k_points": [0.97, 0.97, 0.96, 0.97], "with_only_the_seven_nearest_put_down_to_the_array": 0.96, "with_the_array's_own_slowing": 0.91, "weight_kept_percent": 88, "on_the_dopant_percent": 3.6, "mostly_in_its_shell": "p", "on_the_replaced_atom_when_undoped_percent": 0.8}, "scattering_potential_for_holes_eV_ang3": 81.0, "notes": ["It's given no absorption edge with the dopant, since the conduction band wasn't followed at that transition's k-point."]}, "no_result": {"HSE06": "It wasn't run in this cell."}, "agreement": "The methods agree on the number of free carriers. At the undoped lattice the gap narrows in r²SCAN, TASK and LAK. Against the rigid bands', the optical mass changes by no more than 8% in r²SCAN, TASK and LAK."}, "run_times": ["PBEsol relaxation of a doped cell in VASP, 6 runs (64 atoms): 211 to 295 s each on 8 vCPUs (AMD EPYC, Intel Xeon).", "r²SCAN relaxation of a doped cell in VASP (64 atoms): 599 s on 16 vCPUs (AMD EPYC).", "r²SCAN relaxation of a doped cell in VASP, 2 runs (64 to 128 atoms): 965 to 1,290 s each on 32 vCPUs (AMD EPYC).", "r²SCAN bands of the doped cell in VASP (128 atoms): 1,624 s on 32 vCPUs (AMD EPYC).", "r²SCAN stress of the doped cell in VASP (128 atoms): 2,390 s on 32 vCPUs (AMD EPYC).", "r²SCAN stress of the undoped cell in VASP (128 atoms): 1,614 s on 32 vCPUs (Intel Xeon).", "r²SCAN bands of the undoped cell in VASP (128 atoms): 1,005 s on 32 vCPUs (Intel Xeon).", "r²SCAN bands of the undoped cell with carriers in a uniform background in VASP (128 atoms): 1,754 s on 32 vCPUs (AMD EPYC).", "TASK bands of the doped cell in VASP (128 atoms): 2,213 s on 32 vCPUs (Intel Xeon).", "TASK bands of the undoped cell in VASP (128 atoms): 1,627 s on 32 vCPUs (AMD EPYC).", "TASK bands of the undoped cell with carriers in a uniform background in VASP (128 atoms): 1,844 s on 32 vCPUs (Intel Xeon).", "LAK bands of the doped cell in VASP (128 atoms): 1,718 s on 32 vCPUs (AMD EPYC).", "LAK bands of the undoped cell in VASP (128 atoms): 2,562 s on 32 vCPUs (AMD EPYC).", "LAK bands of the undoped cell with carriers in a uniform background in VASP (128 atoms): 1,903 s on 32 vCPUs (AMD EPYC)."]}